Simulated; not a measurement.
{"title": "First ligand exchange, on hydroxylated α-Al₂O₃(0001), with 15.3 bridging OH per nm²: SiH₃Me binds at O–H and loses H as H₂", "sort": "first ligand exchange", "process": "Steps of this sort occur in a precursor's half-cycle of atomic layer deposition. These molecules and this surface are one of many combinations that were calculated for comparison, and need not be a working process.", "equation": "O–H* + SiH₃Me → O–SiH₂Me* + H₂", "notation": "A star marks what is bound to the surface. Me is methyl.", "surface": "hydroxylated α-Al₂O₃(0001), with 15.3 bridging OH per nm²", "molecules": ["SiH₃Me, methylsilane", "H₂, hydrogen"], "series": [{"series": "on several surfaces: SiH₃Me binds at X–H and loses H as H₂", "what_changes": "the surface", "here": "hydroxylated α-Al₂O₃(0001), with 15.3 bridging OH per nm²"}, {"series": "on hydroxylated α-Al₂O₃(0001), with 15.3 bridging OH per nm²: SiMeL₃ binds at O–H and loses L as HL", "what_changes": "the ligand L", "here": "H"}, {"series": "on hydroxylated α-Al₂O₃(0001), with 15.3 bridging OH per nm²: a precursor of Si binds at O–H and loses H as H₂", "what_changes": "the rest of the precursor", "here": "SiH₃Me"}], "method": {"slab": "The slab was cut from the bulk crystal, with 4 Al–O₃–Al layers, of which the lowest is held. Each outer Al was replaced by three H. Its back is bare and relaxed. The cell has r²SCAN+rVV10's own lattice constants. For this record DFT relaxed all but the 35 held atoms of the slab's 154 (Al₄₉H₂₁O₈₄), in a periodic cell of 12.58 by 12.58 Å at 120° (1.37 nm²) that is 25 Å high. Any DFT that went into making the slab beforehand, as for its lattice constants, was done in our DFT code, another plane-wave PAW code.", "dft": "Plane-wave PAW DFT in VASP 6.6.1, with a cutoff of 500 eV, the Γ point alone, Gaussian smearing of 0.01 eV and a dipole correction. Each gas is one molecule in a box, at the same cutoff. The PAW datasets are VASP's Al, C_GW_new, H_GW, O_GW_new and Si, whose projectors are applied in real space on slabs. Structures were converged on r²SCAN+rVV10's own forces, to 0.03 eV/Å unless a doubt says otherwise, by our optimiser, in which a learned potential only chooses the next point. Each energy is then a single point from a fresh start, with its total moment held at a whole number. Where a closed shell on a slab had orbitals that polarise easily, or a narrow gap, a start with opposed moments was tried too, and a triplet if that won, if the gap was narrow or, in r²SCAN+rVV10, if one atom had filled and empty levels close together. A molecule with a small gap was tried at other total moments. Other methods began from r²SCAN+rVV10's moments, and on a slab kept an open shell's total. The lowest state is given, and that search can miss a lower one. The values in HSE06-D3(BJ), rev-vdW-DF2 and RPBE are such single points on r²SCAN+rVV10's structures, and not those methods' own minima or saddles. RPBE has no dispersion term, so can put a state that dispersion binds, as it does a large adsorbed molecule, far too high. Short launches in RPBE start each run, seed its spins, and print the charges of r²SCAN+rVV10's orbitals, which they then hold still. Their energies and forces, of which VASP can warn, aren't used.", "search": "Paths were searched with the potential PET-MAD (PET-MAD-S 1.6, learned from r²SCAN without spin), with D3(BJ) added. From 18 choices of reacting atoms it relaxed 201 poses with the bonds half made, tried to climb from 32 of them to saddles, and drove the bonds from 20 other starts, and found 40 paths, repeats included. The choices were of these sorts: at an OH bonded to two Al, with that group's own hydrogen; at an OH bonded to two Al, with the proton of a neighbour, an OH bonded to two Al. A second learned potential made 177 further searches for saddles and relaxed 200 poses of the adsorbed gas. 8 of the lowest paths were then tried in DFT. The record gives one that runs downhill from the gas if there is one, and otherwise the lowest, preferring those without side reactions. Each saddle has a negative curvature in DFT, and was followed down on both sides. A lower path, or another reaction altogether, may exist. Any barrier between the gas and the path's start wasn't searched for in DFT.", "zero_point_terms": "They are harmonic, from the vibrations of 16 atoms at and around the reacting bonds, with all the others held. Each is for r²SCAN+rVV10's own states, and needn't suit a method whose value is between others. DFT's are from central differences of 0.03 Å, which soften the turning of an X–H, so that a free H₂'s or HF's reads up to about 200i cm⁻¹. "}, "known_errors": ["This sort of step missed our check against measurements. Against 4 measured apparent activation energies, of silanes with silica's OH and of water with Al–CH₃, with zero-point terms added, r²SCAN+rVV10 was off by 0.27 eV on average (31% of their mean size), and too low in 2. On the same structures the error was 0.26 eV (30%) in HSE06-D3(BJ), 0.28 eV (33%) in rev-vdW-DF2, 0.48 eV (56%) in RPBE. Of 5 differences over 0.3 eV between those cases, r²SCAN+rVV10 had the right sign in 3, and was off by 0.45 eV (55%) on average. One reference was measured in supercritical CO₂, and one is our slope through two measured rates. No barrier of a metal precursor, or on a nitride, was checked. As a rough test of energies, one molecule's ligand exchanges in r²SCAN+rVV10 released this share of a whole cycle's measured heat, which includes the film's condensation: 72% for Al₂O₃. These checks, and any counts of repeated searches, are from calculations in our DFT code, another code. On our DFT code's structures for 81 cases, VASP's barriers and energies differed from that code's by a mean 0.016 eV in r²SCAN+rVV10 (1.4% of their mean size), by 0.009 eV or less in HSE06-D3(BJ) and RPBE (under 1%), and by 0.031 eV in rev-vdW-DF2 (3%). In the 38 quickest of 64 cases that were repeated whole, r²SCAN+rVV10's values differed by a median 0.013 eV (1%). But three of those searches ended with another path or site, and had values up to fourfold, or 1.5 eV, apart.", "In 97 random steps of this kind, searched with one potential, a second search with twice the tries found a path more than 0.1 eV lower, or one with no barrier, in 16, where barriers averaged 0.9 eV. Three slower ones hadn't ended, and neither search can find a mechanism that wasn't among its routes.", "In our DFT code, a finer k-mesh moved barriers and reaction energies by under 0.01 eV on average (under 1%), and by 0.17 eV at most.", "Energies are electronic ones, extrapolated to no smearing, with no zero-point, thermal or entropy terms and no spin–orbit coupling. They hold for this slab and coverage, and the slab's size wasn't varied for this case."], "doubts": ["Some of these results are doubtful; see the notes after them."], "reacting_bonds": {"site_and_mechanism": "at an OH bonded to two Al, with the proton of a neighbour, an OH bonded to two Al", "bonds_to_form": ["H144–H156", "Si155–O128"], "bonds_to_break": ["O124–H144", "Si155–H156"], "pairs_that_the_search_drew_together": ["H151–O124"], "bonds_free_to_break_or_stay": ["O128–H151"]}, "outcome": "Two saddles were found on the path.", "values": [{"quantity": "barrier", "definition": "The energy of saddle 1 less that of the adsorbed complex. It's the path's largest rise from a minimum to a later saddle. The path itself starts 0.86 eV above the latter, and no barrier between those two was calculated. In rev-vdW-DF2, another of the path's saddles or minima gives a larger value, which is the one given.", "eV": {"r²SCAN+rVV10": 1.3, "HSE06-D3(BJ)": 1.29, "rev-vdW-DF2": 1.25, "RPBE": 1.67}, "agreement": "The slab's 3 methods with dispersion span 0.05 eV, or 4% of r²SCAN+rVV10's value.", "zero_point_term_to_add_eV": {"r²SCAN+rVV10": -0.12}}, {"quantity": "saddle's energy from the gas", "definition": "The energy of saddle 1 less that of the reactants apart. It's negative where the saddle lies below the gas's level. In rev-vdW-DF2, another of the path's saddles or minima gives a larger value, which is the one given.", "eV": {"r²SCAN+rVV10": 0.92, "HSE06-D3(BJ)": 0.84, "rev-vdW-DF2": 0.9, "RPBE": 1.84}, "agreement": "The slab's 3 methods with dispersion agree on the sign, and span 0.08 eV, or 9% of r²SCAN+rVV10's value. RPBE, without dispersion, has the same sign as r²SCAN+rVV10.", "zero_point_term_to_add_eV": {"r²SCAN+rVV10": -0.08}}, {"quantity": "reverse barrier", "definition": "The energy of saddle 1 less that of the path's end. It's the largest such rise on the way back from the path's end. In rev-vdW-DF2, another of the path's saddles or minima gives a larger value, which is the one given.", "eV": {"r²SCAN+rVV10": 1.82, "HSE06-D3(BJ)": 1.77, "rev-vdW-DF2": 1.74, "RPBE": 1.83}, "agreement": "The slab's 3 methods with dispersion span 0.08 eV, or 4% of r²SCAN+rVV10's value.", "zero_point_term_to_add_eV": {"r²SCAN+rVV10": 0.01}}, {"quantity": "largest rise", "definition": "Each method's own largest rise from one state to a later one, between the reactants and the products, among the states that it calculated. In r²SCAN+rVV10 it's from the adsorbed complex to saddle 1.", "eV": {"r²SCAN+rVV10": 1.3, "HSE06-D3(BJ)": 1.29, "rev-vdW-DF2": 1.25, "RPBE": 1.84}, "agreement": "The slab's 3 methods with dispersion span 0.05 eV, or 4% of r²SCAN+rVV10's value.", "zero_point_term_to_add_eV": {"r²SCAN+rVV10": -0.12}}, {"quantity": "adsorption energy", "definition": "The energy of the adsorbed complex less that of the reactants apart. It's negative where the gas binds, before it reacts. Only places near the reacting sites were searched.", "eV": {"r²SCAN+rVV10": -0.38, "HSE06-D3(BJ)": -0.45, "rev-vdW-DF2": -0.35, "RPBE": 0.16}, "agreement": "The slab's 3 methods with dispersion agree on the sign, and span 0.10 eV, or 26% of r²SCAN+rVV10's value. RPBE, without dispersion, has the opposite sign to r²SCAN+rVV10.", "zero_point_term_to_add_eV": {"r²SCAN+rVV10": 0.04}}, {"quantity": "reaction energy", "definition": "The energy of the products apart less that of the reactants apart. It's negative where the step releases energy. The surface after was relaxed from this path's end, and may not be in its lowest form.", "eV": {"r²SCAN+rVV10": -0.81, "HSE06-D3(BJ)": -0.81, "rev-vdW-DF2": -0.74, "RPBE": -0.02}, "agreement": "The slab's 3 methods with dispersion agree on the sign, and span 0.07 eV, or 9% of r²SCAN+rVV10's value.", "zero_point_term_to_add_eV": {"r²SCAN+rVV10": -0.16}}, {"quantity": "reaction energy to the lowest product found", "definition": "The same equation's energy, to the lowest product of a separate search over sites and conformers, which a learned potential proposed and DFT relaxed. No path to that product was calculated. This case's series take this value. Its route or site, before it relaxed: at an OH bonded to two Al, with that group's own hydrogen. In it O114 is bonded to Si155, Al110 and Al100; Si155 is bonded to H158, H156, O114 and C159.", "eV": {"r²SCAN+rVV10": -1.08, "HSE06-D3(BJ)": -1.07, "rev-vdW-DF2": -1.02, "RPBE": -0.28}, "agreement": "The slab's 3 methods with dispersion agree on the sign, and span 0.06 eV, or 6% of r²SCAN+rVV10's value. RPBE, without dispersion, has the same sign as r²SCAN+rVV10."}, {"quantity": "reaction energy before anything leaves", "definition": "The energy of the path's end less that of the reactants apart.", "eV": {"r²SCAN+rVV10": -0.91, "HSE06-D3(BJ)": -0.93, "rev-vdW-DF2": -0.84, "RPBE": 0.0}, "agreement": "The slab's 3 methods with dispersion agree on the sign, and span 0.09 eV, or 10% of r²SCAN+rVV10's value.", "zero_point_term_to_add_eV": {"r²SCAN+rVV10": -0.09}}, {"quantity": "desorption energy of what leaves", "definition": "The energy of the products apart less that of the path's end. It includes the surface's relaxation afterwards, and no barrier to it was searched for.", "eV": {"r²SCAN+rVV10": 0.1, "HSE06-D3(BJ)": 0.12, "rev-vdW-DF2": 0.1, "RPBE": -0.03}, "agreement": "The slab's 3 methods with dispersion agree on the sign, and span 0.02 eV.", "zero_point_term_to_add_eV": {"r²SCAN+rVV10": -0.07}}], "rate_constants": {"about": "log₁₀ of rates in s⁻¹ over one saddle at one site, by harmonic transition-state theory. Each takes its method's energies, and r²SCAN+rVV10's quantum vibrations of the atoms that the zero-point terms cover, with those under 50 cm⁻¹ raised to that. The spread is that of the methods with dispersion. It isn't the whole error, since tunnelling, other paths, anharmonic motion and the other atoms' entropy are left out. None is given where a barrier is too low for the theory, or from a molecule that the method binds by under 3kT. They haven't been checked against measurements, and aren't rates of growth or etching.", "tables": [{"of": "From the gas over saddle 1. It's for a free site and an ideal gas at 1 Torr, and holds while adsorbed molecules mostly desorb again. None is given where they would mostly fill the site.", "rates": [{"celsius": 100, "log10_per_second": {"r²SCAN+rVV10": -10.6, "HSE06-D3(BJ)": -9.6, "rev-vdW-DF2": -10.0, "RPBE": -23.1}, "spread_in_decades": 1.0}, {"celsius": 200, "log10_per_second": {"r²SCAN+rVV10": -8.2, "HSE06-D3(BJ)": -7.4, "rev-vdW-DF2": -7.7, "RPBE": -18.0}, "spread_in_decades": 0.8}, {"celsius": 300, "log10_per_second": {"r²SCAN+rVV10": -6.6, "HSE06-D3(BJ)": -6.0, "rev-vdW-DF2": -6.2, "RPBE": -14.7}, "spread_in_decades": 0.6}, {"celsius": 400, "log10_per_second": {"r²SCAN+rVV10": -5.5, "HSE06-D3(BJ)": -4.9, "rev-vdW-DF2": -5.2, "RPBE": -12.4}, "spread_in_decades": 0.6}]}, {"of": "From the adsorbed complex over saddle 1. The molecule can desorb instead, so this doesn't rank gases by how readily they react.", "rates": [{"celsius": 100, "log10_per_second": {"r²SCAN+rVV10": -4.5, "HSE06-D3(BJ)": -4.5, "rev-vdW-DF2": -3.5, "RPBE": null}, "spread_in_decades": 1.0}, {"celsius": 200, "log10_per_second": {"r²SCAN+rVV10": -1.2, "HSE06-D3(BJ)": -1.2, "rev-vdW-DF2": -0.4, "RPBE": null}, "spread_in_decades": 0.8}, {"celsius": 300, "log10_per_second": {"r²SCAN+rVV10": 0.9, "HSE06-D3(BJ)": 0.9, "rev-vdW-DF2": 1.6, "RPBE": null}, "spread_in_decades": 0.7}, {"celsius": 400, "log10_per_second": {"r²SCAN+rVV10": 2.4, "HSE06-D3(BJ)": 2.4, "rev-vdW-DF2": 3.0, "RPBE": null}, "spread_in_decades": 0.6}]}]}, "notes": ["HSE06-D3(BJ)'s exact exchange is on VASP's coarser grid (PRECFOCK = Fast). "], "states": {"about": "All of these are r²SCAN+rVV10's, unless a key names another method. An atom's number is its place in the cell, and a bonded neighbour is any atom within about 1.3 times the sum of the covalent radii, which at a saddle can be a mere contact. Energies count from the surface before the step, with any arriving gas far away. An imaginary wavenumber is from DFT's curvature along a direction that the optimiser's model gave, so its size is roughly a lower limit. Stiff vibrations are the harmonic ones above 1300 cm⁻¹, of the atoms around the reacting bonds alone. A slab's gap and edges are those of the whole thin slab at its k-points, surface states and underside included, so they aren't the material's own. Where a molecule has no bound empty level, its LUMO is a state of its box. The dipole is the whole cell's, and is positive where its positive end is on top. Bader's charges are from VASP's smooth valence density, in basins that critic2 found, and in tests lay up to 0.23 e from those of our DFT code (about 6% of Si's, and 10% of H's). ", "in_order": [{"state": "the surface before the step", "is": "a minimum", "lengths_Å": {"O124–H144": 0.96, "H151–O124": 2.08, "O128–H151": 0.97}, "stiff_vibrations_per_cm": [3583, 3870], "bonded_neighbours_Å": {"O124": "H144 0.96, Al110 1.82, Al103 1.93", "O128": "H151 0.97, Al109 1.82, Al100 1.92", "H144": "O124 0.96", "H151": "O128 0.97"}, "bader_charges_e": {"O124": -1.47, "O128": -1.53, "H144": 0.63, "H151": 0.68}, "gap_eV": {"r²SCAN+rVV10": 4.97, "HSE06-D3(BJ)": 5.65}, "band_edges_from_the_vacuum_eV": {"r²SCAN+rVV10": {"highest_filled": -5.57, "lowest_empty": -0.6}, "HSE06-D3(BJ)": {"highest_filled": -6.32, "lowest_empty": -0.67}}, "dipole_e_Å": 0.85}, {"state": "the arriving gas", "is": "a molecule of SiCH₆", "lengths_Å": {"Si155–H156": 1.48}, "stiff_vibrations_per_cm": [1450, 1450, 2213, 2215, 2215, 3028, 3112, 3113], "bonded_neighbours_Å": {"Si155": "H158 1.48, H156 1.48, H157 1.48, C159 1.87", "H156": "Si155 1.48"}, "bader_charges_e": {"Si155": 2.63, "H156": -0.66}, "homo_lumo_gap_eV": {"r²SCAN+rVV10": 8.03, "HSE06-D3(BJ)": 8.33}}, {"state": "the adsorbed complex", "is": "a minimum off the path, the lowest that was found with the gas whole, which may lie at another site", "energy_eV": -0.38, "lengths_Å": {"Si155–H156": 1.49, "Si155–O128": 3.19, "H160–H141": 2.11}, "bonded_neighbours_Å": {"O128": "H151 0.98, Al109 1.82, Al100 1.93", "H141": "O121 0.96", "Si155": "H157 1.49, H156 1.49, H158 1.49, C159 1.86", "H156": "Si155 1.49", "H160": "C159 1.09"}, "bader_charges_e": {"O128": -1.52, "H141": 0.63, "Si155": 2.65, "H156": -0.66, "H160": 0.07, "sum over the atoms from the gas": 0.0}, "gap_eV": {"r²SCAN+rVV10": 5.0, "HSE06-D3(BJ)": 5.7}, "dipole_e_Å": 0.75}, {"state": "the path's start", "is": "a minimum", "energy_eV": 0.48, "lengths_Å": {"H144–H156": 3.6, "Si155–O128": 1.91, "O124–H144": 0.96, "Si155–H156": 1.57, "H151–O124": 2.13, "O128–H151": 1.0}}, {"state": "saddle 1", "is": "a saddle", "energy_eV": 0.92, "lengths_Å": {"H144–H156": 3.41, "Si155–O128": 1.77, "O124–H144": 0.97, "Si155–H156": 1.61, "H151–O124": 1.21, "O128–H151": 1.3}, "angles_deg": {"O124–H144–H156": 91, "Si155–H156–H144": 62, "H156–Si155–O128": 90, "H151–O128–Si155": 99}, "imaginary_wavenumber_per_cm": 875, "bonded_neighbours_Å": {"O124": "H144 0.97, H151 1.21, Al110 1.90, Al103 2.17", "O128": "Si155 1.77, Al109 1.92, Al100 2.11", "H144": "O124 0.97", "H151": "O124 1.21", "Si155": "H158 1.52, H157 1.59, H156 1.61, O128 1.77, C159 1.90", "H156": "Si155 1.61"}, "bader_charges_e": {"O124": -1.42, "O128": -1.58, "H144": 0.66, "H151": 0.65, "Si155": 2.81, "H156": -0.69}, "gap_eV": {"r²SCAN+rVV10": 4.21, "HSE06-D3(BJ)": 4.67}, "dipole_e_Å": 0.3}, {"state": "intermediate 1", "is": "a minimum", "energy_eV": 0.71, "lengths_Å": {"H144–H156": 3.47, "Si155–O128": 1.69, "O124–H144": 0.97, "Si155–H156": 1.63, "H151–O124": 1.03, "O128–H151": 2.28}}, {"state": "saddle 2", "is": "a saddle", "energy_eV": 0.88, "lengths_Å": {"H144–H156": 2.69, "Si155–O128": 1.71, "O124–H144": 0.97, "Si155–H156": 1.61, "H151–O124": 1.02, "O128–H151": 2.23}, "angles_deg": {"O124–H144–H156": 99, "Si155–H156–H144": 89, "H156–Si155–O128": 93, "H151–O128–Si155": 90}, "bonded_neighbours_Å": {"O124": "H144 0.97, H151 1.02, Al110 1.97, Al103 2.15", "O128": "Si155 1.71, Al109 1.83, Al100 1.97", "H144": "O124 0.97", "H151": "O124 1.02", "Si155": "H158 1.53, H157 1.59, H156 1.61, O128 1.71, C159 1.90", "H156": "Si155 1.61"}, "bader_charges_e": {"O124": -1.45, "O128": -1.65, "H144": 0.69, "H151": 0.72, "Si155": 2.84, "H156": -0.69}, "gap_eV": {"r²SCAN+rVV10": 3.74, "HSE06-D3(BJ)": 4.2}, "dipole_e_Å": 0.18}, {"state": "the path's end", "is": "a minimum", "energy_eV": -0.91, "lengths_Å": {"H144–H156": 0.75, "Si155–O128": 1.63, "O124–H144": 3.47, "Si155–H156": 4.15, "H151–O124": 0.97, "O128–H151": 2.32}, "bonded_neighbours_Å": {"O124": "H151 0.97, Al110 1.80, Al103 1.89", "O128": "Si155 1.63, Al109 1.84, Al100 2.01", "H144": "H156 0.75", "H151": "O124 0.97", "Si155": "H158 1.48, H157 1.49, O128 1.63, C159 1.88", "H156": "H144 0.75"}, "bader_charges_e": {"O124": -1.51, "O128": -1.65, "H144": 0.06, "H151": 0.67, "Si155": 2.83, "H156": -0.07}, "gap_eV": {"r²SCAN+rVV10": 5.2, "HSE06-D3(BJ)": 5.88}, "dipole_e_Å": 0.74}, {"state": "the surface after the step", "is": "a minimum", "lengths_Å": {"Si155–O128": 1.63, "H151–O124": 0.97, "O128–H151": 2.32}, "stiff_vibrations_per_cm": [1454, 1461, 2153, 2222, 2998, 3071, 3095, 3676], "bonded_neighbours_Å": {"O124": "H151 0.97, Al110 1.80, Al103 1.89", "O128": "Si155 1.63, Al109 1.84, Al100 2.01", "H151": "O124 0.97", "Si155": "H158 1.48, H157 1.49, O128 1.63, C159 1.88"}, "bader_charges_e": {"O124": -1.51, "O128": -1.65, "H151": 0.67, "Si155": 2.83}, "gap_eV": {"r²SCAN+rVV10": 5.1, "HSE06-D3(BJ)": 5.76}, "band_edges_from_the_vacuum_eV": {"r²SCAN+rVV10": {"highest_filled": -5.7, "lowest_empty": -0.6}, "HSE06-D3(BJ)": {"highest_filled": -6.45, "lowest_empty": -0.69}}, "dipole_e_Å": 0.75}, {"state": "the leaving gas", "is": "a molecule of H₂", "lengths_Å": {"H144–H156": 0.74}, "stiff_vibrations_per_cm": [4378], "bonded_neighbours_Å": {"H144": "H156 0.74", "H156": "H144 0.74"}, "bader_charges_e": {"H144": 0.02, "H156": -0.02}, "homo_lumo_gap_eV": {"r²SCAN+rVV10": 10.86, "HSE06-D3(BJ)": 11.46}}]}, "structures": {"about": "Positions in Å of the reacting groups and the atoms that hold them, with the vacuum along +z. The slab is periodic in its plane, so two bonded atoms may be printed a cell apart. The minima and saddles are r²SCAN+rVV10's.", "the path's start": "Al100 1.74 5.21 11.33; Al103 5.40 8.30 11.39; Al109 3.60 3.09 11.69; Al110 2.68 7.79 11.73; O124 4.22 7.32 12.56; O128 3.30 4.64 12.79; H144 4.37 7.52 13.49; H151 4.12 5.19 12.63; Si155 3.22 4.57 14.69; H156 1.80 5.22 14.52; H157 4.64 3.96 14.58; H158 3.72 5.79 15.42; C159 2.48 3.16 15.71; H160 3.22 2.45 16.09; H161 1.93 3.59 16.56; H162 1.74 2.62 15.11", "saddle 1": "Al100 1.73 5.20 11.36; Al103 5.43 8.28 11.32; Al109 3.60 3.17 11.72; Al110 2.63 7.79 11.70; O124 4.15 7.08 12.59; O128 3.28 4.76 12.74; H144 4.32 7.30 13.51; H151 3.90 5.90 12.59; Si155 3.25 4.69 14.51; H156 1.75 5.30 14.52; H157 4.74 4.16 14.53; H158 3.71 5.97 15.16; C159 2.62 3.21 15.51; H160 3.32 2.36 15.52; H161 2.53 3.55 16.55; H162 1.63 2.88 15.19", "saddle 2": "Al100 1.77 5.17 11.45; Al103 5.45 8.34 11.30; Al109 3.56 3.13 11.73; Al110 2.62 7.77 11.67; O124 4.23 7.19 12.65; O128 3.13 4.59 12.75; H144 4.30 7.44 13.59; H151 4.61 6.25 12.60; Si155 3.24 4.65 14.46; H156 2.29 5.94 14.55; H157 4.25 3.42 14.55; H158 4.35 5.54 15.01; C159 2.03 3.71 15.59; H160 1.92 2.66 15.30; H161 2.47 3.71 16.60; H162 1.04 4.16 15.67", "the path's end": "Al100 1.78 5.18 11.40; Al103 5.39 8.31 11.40; Al109 3.59 3.11 11.71; Al110 2.71 7.78 11.71; O124 4.24 7.39 12.59; O128 3.16 4.58 12.73; H144 1.89 8.51 14.88; H151 4.51 6.47 12.67; Si155 3.34 4.66 14.35; H156 1.65 8.26 15.54; H157 4.23 3.56 14.82; H158 3.95 5.94 14.77; C159 1.77 4.45 15.36; H160 1.27 3.50 15.16; H161 2.07 4.45 16.41; H162 1.04 5.26 15.26"}, "notes_on_the_results": {"doubts": ["The path's start lies 0.86 eV above the adsorbed complex. No path up to it was converged, so a higher saddle may lie there. Or a much easier way may start from that complex."]}, "run_times": ["search for the step's paths with the learned potential PET-MAD and D3(BJ) (162 atoms): 6,882 s on 16 vCPUs (AMD EPYC).", "first guesses at the step's saddles with the learned potential PET-MAD and D3(BJ) (162 atoms): 501 s on 16 vCPUs (AMD EPYC).", "searches for saddles and their ends with a learned potential, and not DFT, 3 runs (162 atoms): 18 to 282 s each on one shared H100.", "turning groups about their bonds, with no energies: 4 s on 4 vCPUs (AMD EPYC).", "relaxations with a learned potential, and not DFT, 2 runs (160 to 162 atoms): 17 to 33 s each on one shared H100.", "checks of the proposed structures with the learned potential PET-MAD and D3(BJ), 2 runs (162 atoms): 41 to 207 s each on 8 vCPUs (AMD EPYC).", "r²SCAN+rVV10 relaxation in VASP, with the learned potential PET-MAD choosing the steps, 10 runs (154 to 162 atoms): 399 to 993 s each on 32 vCPUs (AMD EPYC, Intel Xeon).", "r²SCAN+rVV10 single point in VASP, after a rough start in RPBE, 15 runs (154 to 162 atoms): 234 to 669 s each on 32 vCPUs (AMD EPYC, Intel Xeon).", "r²SCAN+rVV10 relaxation of a molecule in VASP, with the learned potential PET-MAD choosing the steps, 2 runs (2 to 8 atoms): 59 to 482 s each on 8 vCPUs (AMD EPYC, Intel Xeon).", "r²SCAN+rVV10 single point of a molecule in VASP, after a rough start in RPBE, 2 runs (2 to 8 atoms): 148 to 157 s each on 8 vCPUs (Intel Xeon).", "r²SCAN+rVV10 search for saddles and their ends in VASP, with the learned potential PET-MAD choosing the steps (162 atoms): 13,567 s on 32 vCPUs (AMD EPYC).", "search for the lowest product with the learned potential PET-MAD and D3(BJ) (162 atoms): 368 s on 16 vCPUs (Intel Xeon).", "rev-vdW-DF2 single point in VASP, after a rough start in RPBE, 7 runs (154 to 162 atoms): 251 to 513 s each on 16 vCPUs (AMD EPYC).", "RPBE single point in VASP, after a rough start in RPBE, 7 runs (154 to 162 atoms): 188 to 450 s each on 16 vCPUs (AMD EPYC).", "HSE06-D3(BJ) single point in VASP, after a rough start in RPBE, 7 runs (154 to 162 atoms): 491 to 1,632 s each on 32 vCPUs (AMD EPYC).", "rev-vdW-DF2 single point of a molecule in VASP, after a rough start in RPBE, 2 runs (2 to 8 atoms): 37 to 51 s each on 8 vCPUs (AMD EPYC).", "RPBE single point of a molecule in VASP, after a rough start in RPBE, 2 runs (2 to 8 atoms): 18 to 27 s each on 8 vCPUs (AMD EPYC).", "HSE06-D3(BJ) single point of a molecule in VASP, after a rough start in RPBE, 2 runs (2 to 8 atoms): 26 to 36 s each on 8 vCPUs (AMD EPYC).", "r²SCAN+rVV10 force constants by finite differences in VASP, 6 runs (154 to 162 atoms): 8,276 to 12,534 s each on 32 vCPUs (AMD EPYC, Intel Xeon).", "r²SCAN+rVV10 force constants by finite differences in VASP, 2 runs (2 to 8 atoms): 309 to 1,077 s each on 8 vCPUs (AMD EPYC)."]}